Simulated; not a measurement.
{"formula": "C13H6F5NO2", "space_group": "P-1", "property": "effective masses", "method": {"name": "r²SCAN+rVV10 without spin–orbit coupling or phonons, as the bare bands' conductivity masses, averaged over each edge's carriers at 300 K", "program": "The DFT code and BoltzTraP2 26.3.1"}, "notes": ["A carrier's mass is the harmonic mean over directions.", "The distance to the next band is the least at one k-point, among the states within 0.1 eV of the edge.", "Coordinates of k are in the reciprocal axes of the conventional cell.", "The remaining notes are on the crystal's structure and ground state.", "In a crystal of molecules, the gap in r²SCAN+rVV10 was typically 35 to 45% narrower than by G₀W₀ in our tests."], "caution": "The crystal's structure or ground state is in some doubt; see the notes after the results.", "values": {"electron_mass_mₑ": 3.4, "electron_masses_by_direction_mₑ": {"at 36° from [11−1]": 2.0, "along [1−10]": 3.1, "at 10° from the normal to the ab plane": 14}, "electron_density_of_states_mass_mₑ": 3.4, "effective_density_of_conduction_states_at_300_K_per_cm3": 1.5e+20, "conduction_bottom_at": "zone-boundary point k = (−0.5, 0.5, 0.5)", "distance_to_the_next_conduction_band_eV": 0.16, "hole_mass_mₑ": 14, "hole_masses_by_direction_mₑ": {"at 9° from [110]": 7.5, "at 23° from [101]": 21, "at 24° from [10−1]": 37}, "hole_density_of_states_mass_mₑ": 15, "effective_density_of_valence_states_at_300_K_per_cm3": 1.4e+21, "valence_top_at": "zone-boundary point k = (0.5, −0.5, 0)", "distance_to_the_next_valence_band_eV": 0.0}, "structure": {"cell": {"a": 5.944, "b": 11.299, "c": 9.37, "alpha": 107.62, "beta": 100.13, "gamma": 110.5}, "sites": [["C", "2i", -0.0034, 0.2883, 0.2345], ["C", "2i", 0.0494, 0.832, 0.1748], ["C", "2i", 0.0791, 0.8804, 0.6541], ["C", "2i", 0.0917, 0.7604, 0.2663], ["C", "2i", 0.1111, 0.3415, 0.7259], ["C", "2i", 0.1725, 0.8206, 0.7434], ["C", "2i", 0.1956, 0.1977, 0.9038], ["C", "2i", 0.1775, 0.1627, 0.4125], ["C", "2i", 0.257, 0.3345, 0.3008], ["C", "2i", 0.3626, 0.3758, 0.8048], ["C", "2i", 0.3458, 0.2709, 0.3895], ["C", "2i", 0.4024, 0.3002, 0.8954], ["C", "2i", 0.4103, 0.5177, 0.1997], ["H", "2i", 0.0749, 0.6652, 0.8355], ["H", "2i", 0.2473, 0.6003, 0.0451], ["H", "2i", 0.2432, 0.1128, 0.481], ["H", "2i", 0.3746, 0.8589, 0.7965], ["H", "2i", 0.3772, 0.5375, 0.6654], ["H", "2i", 0.4521, 0.6941, 0.5594], ["O", "2i", 0.1952, 0.4993, 0.1276], ["O", "2i", 0.3684, 0.6765, 0.0234], ["N", "2i", 0.4422, 0.4418, 0.2818], ["F", "2i", 0.0546, 0.4062, 0.6353], ["F", "2i", 0.244, 0.9848, 0.6303], ["F", "2i", 0.2434, 0.928, 0.1639], ["F", "2i", 0.2361, 0.1269, 0.9884], ["F", "2i", 0.3274, 0.7904, 0.3458]], "relaxed_in": "r²SCAN+rVV10", "starting_structure": "a measured one from the Crystallography Open Database"}, "ground_state": {"method": "r²SCAN+rVV10", "program": "dft", "energy_above_hull_meV_per_atom": 308, "magnetic_order": "none"}, "notes_on_the_results": {"notes": ["The remaining notes are on the crystal's structure and ground state.", "The crystal's relaxation moved far from the starting structure.", "Its volume ends 8% smaller and its cell's c ends 15% shorter than in the measured structure from which it began. The calculation leaves out thermal and zero-point expansion."], "on_the_method": {"known_error": "We have no test on crystals of molecules or on bands as narrow as its electrons' and holes', whose masses depend strongly on the functional, and whose real carriers often hop as small polarons."}}, "run_times": {"this_property": ["r²SCAN+rVV10 single point with band energies, 6 runs (54 atoms, 24 k-points): from 10 s (bands at 46 k-points) to 71 s (bands at 320 k-points) on 16 vCPUs, summing to 3.7 min.", "BoltzTraP2, band interpolation and Boltzmann transport (54 atoms, 6 bands, 367 irreducible k-points): 5 s on 4 vCPUs (Intel Xeon).", "Together these used 60 vCPU-minutes."]}}